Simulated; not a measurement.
{"formula": "CeRu2Si2", "space_group": "I4/mmm", "property": "relaxed structure and ground state", "method": {"name": "MS2", "program": "VASP 6.6.1", "in_general": "The crystal is relaxed with density functional theory in VASP, a plane-wave PAW code, using MS2, a meta-GGA functional, with spin. DFT starts from a learned potential's guess (PET-MAD or PET-OMat) where that lies near the starting structure, and from the starting structure too where the guess goes far. A few collinear magnetic orders are tried wherever a moment survives, and the relaxation keeps the starting symmetry unless such an order lowers it. All this is at 0 K, for perfectly ordered crystals, without zero-point energy, spin–orbit coupling, a Hubbard U or long-range dispersion forces. VASP gives the energies, forces and stresses, and our own optimiser moves the atoms and the cell, with the stress corrected for the finite cutoff. In our tests, runs on one structure settled in states up to 0.17 eV per atom apart, and volumes were up to 8% too small.", "caveats": ["In our tests on magnetic metals, MS2's runs in VASP on one structure settled in states up to 0.17 eV per atom apart."]}, "notes": ["Ce's 4f electrons are in the valence. Functionals often place such levels poorly, and we haven't tested MS2 on them."], "caution": "Some of these results are doubtful; see the notes after them.", "values": {"volume_Å3_per_atom": 16.77, "density_g_per_cm3": 7.89, "formation_energy_eV_per_atom": -0.786, "band_gap_eV": 0.0, "magnetic_order": "ferromagnetic", "net_spin_moment_μB_per_formula_unit": 0.92, "largest_atomic_spin_moment_μB": 0.8}, "structure": {"cell": {"a": 4.174, "c": 9.627}, "sites": [["Ce", "2a", 0, 0, 0], ["Ru", "4d", 0, 0.5, 0.25], ["Si", "4e", 0, 0, 0.3683]], "relaxed_in": "MS2", "starting_structure": "a measured one from the Crystallography Open Database", "before_relaxation": {"space_group": "I4/mmm", "cell": {"a": 4.185, "c": 9.794}, "sites": [["Ce", "2a", 0, 0, 0], ["Ru", "4d", 0, 0.5, 0.25], ["Si", "4e", 0, 0, 0.3684]]}}, "measured": ["Measured at an unlisted temperature: a = 4.185 Å and c = 9.794 Å (Lejay et al., Journal of Crystal Growth 130, 238, 1993; COD 1527725). The relaxed volume is 2.2% smaller. In the measured cell, the relaxed fractional coordinates put every atom within 0.01 Å of its measured place."], "notes_on_the_results": {"notes": ["Relaxed CeRu₂Si₂: space group I4/mmm, 5 atoms in the primitive cell, 16.77 Å³ per atom, 7.89 g/cm³", "Neighbours: Ce has 8 Ru at 3.19 Å and 8 Si at 3.21 Å [2 more Si at 3.55 Å]. Ru has 4 Si at 2.38 Å, 4 Ru at 2.95 Å and 4 Ce at 3.19 Å. Si has 4 Ru at 2.38 Å, 1 Si at 2.54 Å and 4 Ce at 3.21 Å [1 more Ce at 3.55 Å].", "Formation energy: −0.786 eV per atom, from fcc Ce (space group Fm-3m), hcp Ru (space group P6_3/mmc) and Si (space group Fd-3m).", "Magnetism: undecided, since the states that were compared may fill their orbitals differently. The results here are for the one that ends lowest, which is ferromagnetic, with a net moment of 0.92 μB per formula unit (μ₀M = 0.128 T). The moments within atomic spheres, whose radii are about 0.4 of each atom's shortest bond and so grow with it, are Ce 0.80 μB.", "This is the lowest state found from eight collinear starts. On the structure relaxed from parallel spins, rougher runs with fewer k-points give the states these energies in meV per Ce, by the share of Ce–Ce pairs that are opposed: all at 4.18 Å and half at 5.64 Å, −44; half at 4.18 Å and half at 5.64 Å, −43; none at 4.18 Å and all at 5.64 Å, −43; parallel, 0. With each relaxed and with the full k-points, the best other state lies 68 meV per Ce higher. The list leaves out further states, from +53 up.", "The rougher runs and the final ones disagree by far more than their k-points explain, so they probably reached different fillings of the orbitals. So the differences from parallel spins in the list aren't couplings of the spins and aren't counted as such, and the order is in doubt.", "Band gap (MS2): none, so it is a metal. The density of states at the Fermi level, averaged over about 0.1 eV, is 0.69 per eV per atom. Its spin polarisation is 28%, in favour of the majority spin."], "on_the_method": {"caveats": ["The rougher runs and the final ones disagree by far more than their k-points explain, so they probably reached different fillings of the orbitals. So the differences from parallel spins in the list aren't couplings of the spins and aren't counted as such, and the order is in doubt."]}}, "run_times": {"this_calculation": ["VASP, MS2 single point, 8 runs: from 70 s (5 atoms, 288 k-points, light settings) to 40 min (10 atoms, 144 k-points, spin-polarised, light settings) on 4 vCPUs (AMD EPYC), summing to 2.2 h.", "VASP, MS2 single point, 7 runs (spin-polarised): from 15 min (10 atoms, 144 k-points, light settings) to 96 min (20 atoms, 128 k-points, light settings) on 16 vCPUs (AMD EPYC), summing to 4.6 h.", "The learned potential PET-OMat, finite-difference Hessian to precondition DFT's relaxation, 6 runs: from 8 s to 15 s (both of those: 10 atoms) on 4 vCPUs, summing to 67 s.", "VASP, MS2 relaxation, 6 runs (spin-polarised): from 2.9 min (5 atoms, 245 k-points, 4 steps) to 98 min (10 atoms, 120 k-points, 9 steps) on 16 vCPUs (AMD EPYC), summing to 3.1 h.", "VASP, MS2 relaxation (10 atoms, 288 k-points, spin-polarised, 3 steps): 36 min on 32 vCPUs (AMD EPYC).", "VASP, MS2 single point with band energies, 2 runs (5 atoms, 512 k-points, bands at 153 k-points, spin-polarised): 2.7 to 12 min each on 16 vCPUs (AMD EPYC).", "Together these used 155 vCPU-hours."]}}